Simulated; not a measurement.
{"formula": "Mg30NiVO32", "space_group": "P4/mmm", "property": "refractive index and optical absorption", "method": {"name": "r²SCAN+U by independent particles, moved to HSE06's gap, without excitons, local fields, phonons or spin–orbit coupling", "program": "dft", "known_error": "We have no test on magnets, and in our tests on 54 other crystals with direct gaps over 1.2 eV, it missed the refractive index measured below the gap by 3% on average."}, "notes": ["In a magnet one shift for all transitions is crude, and those within an ion's own shell, which colour many such crystals, are missing.", "The onsets share the error of HSE06's gap. In our tests on 44 magnetic insulators of 3d metals, HSE06 missed the measured gap, mostly an edge of absorption, by 0.7 eV on average, and was usually too wide.", "The remaining notes are on the crystal's structure and ground state.", "In our tests on oxides, the gap in r²SCAN with a U missed measured ones by 0.5 eV on average, and was about as often too wide as too narrow.", "r²SCAN+U can choose the wrong magnetic order, or give one to a crystal that really has none."], "caution": "The crystal's structure or ground state is in some doubt; see the notes after the results.", "structure": {"cell": {"a": 8.417, "c": 8.418}, "sites": [["Mg", "1a", 0, 0, 0], ["Mg", "1b", 0, 0, 0.5], ["Mg", "2e", 0, 0.5, 0.5], ["Mg", "2f", 0, 0.5, 0], ["Mg", "4j", 0.2506, 0.2506, 0], ["Mg", "4k", 0.2497, 0.2497, 0.5], ["Mg", "8s", 0.2501, 0, 0.2499], ["Mg", "8t", 0.2501, 0.5, 0.2491], ["Ni", "1c", 0.5, 0.5, 0], ["V", "1d", 0.5, 0.5, 0.5], ["O", "2g", 0, 0, 0.2498], ["O", "2h", 0.5, 0.5, 0.2465], ["O", "4i", 0, 0.5, 0.2493], ["O", "4l", 0.25, 0, 0], ["O", "4m", 0.2496, 0, 0.5], ["O", "4n", 0.2485, 0.5, 0], ["O", "4o", 0.2455, 0.5, 0.5], ["O", "8r", 0.2504, 0.2504, 0.25]], "relaxed_in": "r²SCAN+U (U = 2.4 eV on Ni and 1 eV on V)", "starting_structure": "a calculated one from the Materials Project"}, "values": {"refractive_index_at_long_wavelengths": 1.72, "electronic_permittivity": 2.97, "refractive_index_at_589_nm": 1.74, "birefringence_at_long_wavelengths": 0.001, "birefringence_at_589_nm": 0.001, "abbe_number": 59, "onset_of_direct_absorption_at_1_per_μm_eV": 5.56, "onset_above_band_gap_eV": 2.66, "onset_of_direct_absorption_at_10_per_μm_eV": 6.55, "direct_absorption_at_589_nm_per_μm": 0, "efficiency_of_an_ideal_solar_cell_0.5_μm_thick_by_direct_absorption_percent": 0.0}, "ground_state": {"method": "r²SCAN+U", "program": "dft", "energy_above_hull_meV_per_atom": 16, "magnetic_order": "ferromagnetic", "kind_of_order_is_decided_in_this_method": false}, "notes_on_the_results": {"notes": ["Every transition is moved up by 0.70 eV, which makes the least direct gap 3.29 eV, as in HSE06. The band gap in HSE06 is 2.90 eV, and without phonons nothing is absorbed between the two. The calculated cell is nearly 32 copies of a smaller one, whose bands it folds together, so the least direct gap here may be an indirect gap of that smaller cell.", "The transition across r²SCAN+U's least direct gap, at Γ in this cell's folded zone, is forbidden or nearly so: its Kane energy 2|p|²/m is under 0.01 eV. The first transition at that point whose mean Kane energy is 1 eV or more lies 2.98 eV higher.", "Direct absorption that is under 1 per μm, but can still matter in a thick piece, begins at the least direct gap of 3.29 eV.", "Some polarisation reaches 1 per μm at 5.54 eV, and at 5.70 eV all of them do, a spread of 0.17 eV. By axis, it is first reached at 5.54 eV across c and 5.70 eV along c. In between, the strongest absorption falls back to 0.90 per μm, at 5.66 eV.", "Sunlight (AM1.5G) offers 2.5 mA/cm² above the band gap of 2.90 eV, of which a film 500 nm thick on a mirror, with no reflection at its front, absorbs 0.0 by direct transitions. With only the radiative loss of a perfect absorber with that gap, a film's efficiency would be 0.0%.", "The remaining notes are on the crystal's structure and ground state.", "The lowest calculated mixture of competing phases rests on the fitted energy of Ni, with which that metal's compounds are usually off by 0.1 eV for each of its atoms, and seldom by over 0.3. Alloys and other metal-rich compounds of Ni are left out in r²SCAN+U, and one of them might lower the mixture.", "The magnetic order is undecided, since the lowest states are too close to rank with confidence."]}, "run_times": {"this_property": ["HSE06 single point with band energies (64 atoms, 8 k-points, bands at 3 k-points, spin-polarised): 73 s on 32 vCPUs (Intel Xeon).", "r²SCAN+U single point with independent-particle optics (64 atoms, 96 k-points, 48-point k-mesh for the optics, 423 bands, k·p interpolation between the k-points, spin-polarised): 3.6 min on 16 vCPUs (Intel Xeon).", "r²SCAN+U single point with independent-particle optics (64 atoms, 96 k-points, 1 k-point for the optics, 98 empty bands, spin-polarised): 2.5 min on 16 vCPUs (Intel Xeon).", "Together these used 2.3 vCPU-hours."]}}